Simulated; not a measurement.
{"formula": "Ca5In2", "space_group": "R-3m", "property": "relaxed structure and formation energy", "method": {"name": "r²SCAN", "program": "dft", "known_error": "On alloys and other crystals with few anions or none in our tests, it missed measured formation enthalpies by 0.05 eV per atom and volumes by 1.5% on average. Its competing phases and elements may have used any of our builds. Put on one zero, their energies agreed within 0.13 meV per atom in nine of ten, but about one magnetic run in fifty ended in another state."}, "notes": ["A learned potential took the relaxation's first steps, and DFT finished it. No distortion of lower symmetry was looked for, except any that an order of spins or orbitals brings, so the crystal may be unstable against one.", "The hull is built from a list of measured and predicted phases of these elements, in the same method. Most of those were relaxed by a learned potential and then loosely by DFT, which in a few left the potential's cell as it was.", "A label such as Ca1 counts that element's sites, in the structure's order.", "The formation energy is relative to fcc Ca and tetragonal In."], "caution": "Some of these results are doubtful; see the notes after them.", "values": {"formation_energy_eV_per_atom": -0.42, "energy_above_hull_meV_per_atom": 12, "cohesive_energy_eV_per_atom": 2.59, "band_gap_eV": 0.0, "states_at_fermi_level_per_eV_per_atom": 0.15, "unenhanced_sommerfeld_coefficient_mJ_per_K2_per_mol_of_atoms": 0.35, "density_g_per_cm3": 3.05, "volume_Å3_per_atom": 33.47, "magnetic_order": "none", "dimensions_of_bonding": 3, "is_polar": false, "nearest_neighbours_Å": {"Ca–In": 3.23, "Ca–Ca": 3.52}, "neighbours": {"Ca1": "8 Ca (6 at 3.52 and 2 at 3.55 Å) and 6 In at 3.76 Å", "Ca2": "4 In (1 at 3.32 and 3 at 3.55 Å) and 7 Ca (1 at 3.55, 3 at 3.65 and 3 at 3.80 Å)", "Ca3": "4 In (3 at 3.23 and 1 at 3.48 Å) and 6 Ca (3 at 3.52 and 3 at 3.80 Å)", "In": "11 Ca at 3.23 to 3.76 Å"}, "lowest_mixture_of_other_formulas": [{"formula": "Ca8In3", "space_group": "P-1", "share_of_atoms": 0.786, "formation_energy_eV_per_atom": -0.423, "structure_is_from": "the Materials Project"}, {"formula": "Ca2In", "space_group": "Pnma", "share_of_atoms": 0.214, "formation_energy_eV_per_atom": -0.468, "structure_is_from": "the Materials Project"}], "energy_above_that_mixture_meV_per_atom": 12}, "structure": {"cell": {"a": 5.523, "c": 26.611}, "sites": [["Ca", "3a", 0, 0, 0], ["Ca", "6c", 0, 0, 0.1334], ["Ca", "6c", 0, 0, 0.3891], ["In", "6c", 0, 0, 0.2581]], "relaxed_in": "r²SCAN", "before_relaxation": {"source": "a calculated one from the Alexandria database", "space_group": "R-3m", "cell": {"a": 5.55, "c": 26.492}, "sites": [["Ca", "3a", 0, 0, 0], ["Ca", "6c", 0, 0, 0.1342], ["Ca", "6c", 0, 0, 0.3912], ["In", "6c", 0, 0, 0.2592]]}}, "notes_on_the_results": {"notes": ["The states at the Fermi level are averaged over about 0.1 eV. Its bands overlap so little that this average may be what gives it most of them, so they and the Sommerfeld coefficient are only rough.", "Another structure of this formula, one built by analogy in space group Ibam, is level with the crystal, and has nearly the same volume.", "No moments survive from a start with parallel spins.", "It has no gap, as the valence and conduction bands overlap, by at least 0.18 eV.", "Its bands, in r²SCAN, touch or overlap only slightly, and that functional can close a real gap."]}, "run_times": {"relaxation_and_ground_state": ["The learned potential PET-MAD, first guess at the structure, which DFT may not use (7 atoms): 13 s on 4 vCPUs (AMD EPYC).", "r²SCAN single point, 4 runs (7 atoms): from 5 s (196 k-points, light settings) to 16 s (392 k-points) on 4 vCPUs, summing to 41 s.", "r²SCAN relaxation, 2 runs (7 atoms): 23 s (196 k-points, 2 steps) and 25 s (108 k-points, 5 steps) on 4 vCPUs (Intel Xeon).", "r²SCAN single point with band energies, 2 runs (7 atoms, 196 k-points): 17 s (bands at 9 k-points) and 24 s (bands at 98 k-points) on 4 vCPUs (Intel Xeon).", "r²SCAN single point with band energies (7 atoms, 196 k-points, bands at 396 k-points): 9 s on 16 vCPUs (AMD EPYC).", "Together these used 12 vCPU-minutes."]}}